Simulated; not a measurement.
{"formula": "Ti4AlC2Bi", "space_group": "P-6m2", "property": "electric field gradients and quadrupole couplings", "method": {"name": "r²SCAN", "program": "dft", "known_error": "In our tests on 74 crystals, 83 quadrupole couplings of various elements lay typically 10% from the measured ones, and within 25% four times in five, though small ones can be far off."}, "notes": ["The gradients are for atoms at rest. Vzz is the tensor's principal value of largest size. A coupling is the size of eQVzz/h, for the isotope's tabulated quadrupole moment Q (Stone, IAEA, INDC(NDS)-0833, 2021, and for Bi arXiv:2503.19488). A site's number counts its element's sites in the structure's order. The gradients are calculated with harder PAW data than usual, which can change the gradients at elements other than Bi by about a tenth.", "Spin–orbit coupling is left out, which can move the gradients at and beside Bi. In our tests it moved some heavy elements' by next to nothing, and Bi's in Bi₂Se₃ by over half."], "caution": "Some of these results are doubtful; see the notes after them.", "structure": {"cell": {"a": 3.173, "c": 13.655}, "sites": [["Ti", "2g", 0, 0, 0.3257], ["Ti", "2h", "1/3", "2/3", 0.1644], ["Al", "1a", 0, 0, 0], ["C", "2i", "2/3", "1/3", 0.2468], ["Bi", "1d", "1/3", "2/3", 0.5]], "relaxed_in": "r²SCAN", "starting_structure": "a calculated one from the Open Quantum Materials Database"}, "values": {"sites": {"Ti1": {"Vzz_1e21_V_per_m2": 3.06, "asymmetry": 0.0, "isotope": "49Ti", "quadrupole_coupling_size_MHz": 18.3, "highest_NQR_line_MHz": 3.91}, "Ti2": {"Vzz_1e21_V_per_m2": 1.92, "asymmetry": 0.0, "isotope": "49Ti", "quadrupole_coupling_size_MHz": 11.4, "highest_NQR_line_MHz": 2.45}, "Al": {"Vzz_1e21_V_per_m2": -4.97, "asymmetry": 0.0, "isotope": "27Al", "quadrupole_coupling_size_MHz": 17.6, "highest_NQR_line_MHz": 5.29}, "C": {"Vzz_1e21_V_per_m2": 0.24, "asymmetry": 0.0}, "Bi": {"Vzz_1e21_V_per_m2": -57.8, "asymmetry": 0.0, "Vzz_axis": "along c", "isotope": "209Bi", "quadrupole_coupling_size_MHz": 590, "highest_NQR_line_MHz": 98.3}}}, "ground_state": {"method": "r²SCAN", "program": "dft", "energy_above_hull_meV_per_atom": 69, "magnetic_order": "none"}, "notes_on_the_results": {"notes": ["By Löwdin's projections, Bi's p orbital along the axis of Vzz holds 1.40 electrons, and the two across it 1.07 each on average. These counts move charge from anions to cations, so they compare only between sites with like neighbours, and to about 0.03 electron. In our tests such counts followed large changes of a gradient, but not always those of about 10%.", "At Ti1, Ti2, Al and C, a coarser mesh of k-points may change the gradient by up to a quarter, or by 0.04 × 10²¹ V/m² where it is small."]}, "run_times": {"this_property": ["r²SCAN single point with electric field gradients (8 atoms, 4,056 k-points, 800 eV cutoff): 33 s on 16 vCPUs (AMD EPYC).", "r²SCAN single point with electric field gradients (8 atoms, 2,000 k-points, 800 eV cutoff): 63 s on 4 vCPUs (Intel Xeon).", "r²SCAN single point (8 atoms, 1,024 k-points): 25 s on 4 vCPUs (AMD EPYC).", "Together these used 15 vCPU-minutes."]}}